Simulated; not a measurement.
{"formula": "IrO2", "space_group": "P4_2/mnm", "property": "a calculation that gave no result", "of": {"calculation": "a core-hole calculation", "settings": {"element": "O", "functional": "hse06"}}, "method": {"name": "a core-hole calculation in HSE06, for the crystal as relaxed in r²SCAN", "program": "dft"}, "structure": {"cell": {"a": 4.487, "c": 3.162}, "sites": [["Ir", "2a", 0, 0, 0], ["O", "4f", 0.3087, 0.3087, 0]], "relaxed_in": "r²SCAN", "starting_structure": "a measured one from the Crystallography Open Database"}, "ground_state": {"method": "r²SCAN", "program": "dft", "energy_above_hull_meV_per_atom": 0, "magnetic_order": "none"}, "notes_on_the_results": {"notes": ["The DFT code gave no binding energy, since with the hole the supercell's moments or occupations changed by more than it allows for a hole."]}, "run_times": {"this_calculation": ["HSE06 single point (6 atoms, 600 k-points): 49 s on 16 vCPUs (AMD EPYC).", "HSE06 ΔSCF core-level binding energy from a ground state and a spin-polarised core-hole run, with its final state rejected (48 atoms, 75 k-points): 3.0 h on 32 vCPUs (AMD EPYC).", "Together these used 95 vCPU-hours."]}}